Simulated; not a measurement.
{"material": "amorphous Zr₀.₉Ta₀.₁O₂.₀₅ on 4H-SiC", "family": "amorphous insulators on GaN and silicon carbide", "design": {"channel": "4H-SiC", "host": "Zr", "guest": "Ta", "share": 0.1, "nitrogen": 0}, "what": "one periodic stack of amorphous Zr₀.₉Ta₀.₁O₂.₀₅ and 4H-SiC(0001), with two interfaces", "formula": "Ta4Zr31C120H24O84Si120", "method": "Quenched from the melt with the learned potential PET-MAD, and partly relaxed in r²SCAN with the channel's inner planes held. The barriers use this stack's line-up, HSE06 edges for the channel, and dielectric-dependent PBE0 edges for the vibrating glass. The channel is two mirrored halves, whose backs are capped with hydrogen and face each other across a gap.", "check_against_measurements": {"summary": "Barriers for holes were compared with 18 photoemission values from three groups, mostly of simple oxides on GaN. A change of insulator within one group's values was 0.63 eV off, against 1.03 eV for predicting no change, but among the metal oxides alone it was hardly better than predicting no change. Barriers for electrons failed the same check (1.6 eV off, no better than no change), and oxynitrides, the interface's own dipole and the other properties are unchecked.", "properties": {"barrier for holes": {"bar": "missed, with an error in a change of 0.63 eV, where 0.5 was allowed and predicting no change gives 1.03", "least_change_taken_as_resolved": "0.65 eV"}}, "failed": {"barrier for electrons": "an error in a change of 1.63 eV, against a bar of 0.50 and 1.60 for predicting no change"}}, "known_limit": "Against 12 measured cases on GaN and SiC, ten of this method's conduction edges were within about 0.8 eV, as often high as low. MgO's was about 3 eV too low, and that of an oxide of Al and Ti 1.5 eV too high. So a change in the barrier for electrons between insulators was no better than predicting none.", "caveats": ["By our own rule, a cell is partly crystallised if its cations' strongest Bragg peak is over half a perfect crystal's. Glassy ones have 0.15 to 0.4 of it, and some lie between.", "The hybrid's gaps of these glasses can miss those of real films by about 2 eV either way. Silica's is 9.9 eV against a measured 8.9 (Afanas'ev and Stesmans, 2000), and MgO's barriers on GaN are 2.3 eV for holes and 0.1 for electrons, against a measured 1.2 and 2.8 (Supardan and colleagues, 2019)."], "quench_ps": 13.8, "partly_crystallised": false, "strongest_bragg_peak_of_the_cations": 0.276, "barriers_ev": {"electrons": 0.155, "holes": 2.152}, "r2scan_gap_at_one_k_point_ev": 2.642, "largest_force_left_ev_angstrom": 0.111, "structure_from_learned_potential": {"lattice_angstrom": [[9.228, 5.328, 0.0], [-9.228, 5.328, 0.0], [0.0, 0.0, 46.128]], "sites_fractional": [["Si", 0.0029, 0.5022, 0.5948], ["Si", 0.1668, 0.832, 0.5928], ["Si", 0.0041, 0.0031, 0.5936], ["Si", 0.1718, 0.3392, 0.596], ["Si", 0.3371, 0.667, 0.5957], ["Si", 0.3365, 0.1688, 0.5941], ["Si", 0.4999, 0.5002, 0.5937], ["Si", 0.6686, 0.8397, 0.5944], ["Si", 0.5025, 0.0038, 0.5913], ["Si", 0.6731, 0.34, 0.5951], ["Si", 0.8329, 0.6728, 0.594], ["Si", 0.8334, 0.1677, 0.5953], ["C", 0.1699, 0.6664, 0.581], ["C", 0.3339, 0.001, 0.5796], ["C", 0.1703, 0.1711, 0.5813], ["C", 0.3355, 0.5021, 0.5803], ["C", 0.5014, 0.8351, 0.5806], ["C", 0.5042, 0.3353, 0.5808], ["C", 0.6657, 0.6707, 0.5807], ["C", 0.8357, 0.0036, 0.5807], ["C", 0.6707, 0.1721, 0.5805], ["C", 0.8372, 0.5061, 0.581], ["C", 0.0014, 0.8351, 0.5801], ["C", 0.0009, 0.3335, 0.5818], ["Si", 0.1672, 0.666, 0.5398], ["Si", 0.3331, 0.0002, 0.5391], ["Si", 0.1674, 0.1679, 0.54], ["Si", 0.3334, 0.5002, 0.5398], ["Si", 0.4999, 0.8327, 0.5395], ["Si", 0.5008, 0.3336, 0.5398], ["Si", 0.6662, 0.6675, 0.5397], ["Si", 0.8337, 0.0009, 0.5397], ["Si", 0.6679, 0.1683, 0.5395], ["Si", 0.834, 0.5011, 0.5399], ["Si", 1.0, 0.8333, 0.5394], ["Si", 0.0001, 0.333, 0.5403], ["C", 0.1667, 0.5, 0.526], ["C", 0.3333, 0.8333, 0.526], ["C", 0.1667, 1.0, 0.526], ["C", 0.3333, 0.3333, 0.526], ["C", 0.5, 0.6667, 0.526], ["C", 0.5, 0.1667, 0.526], ["C", 0.6667, 0.5, 0.526], ["C", 0.8333, 0.8333, 0.526], ["C", 0.6667, 1.0, 0.526], ["C", 0.8333, 0.3333, 0.526], ["C", 0.0, 0.6667, 0.526], ["C", 0.0, 0.1667, 0.526], ["Si", 0.1667, 0.5, 0.4849], ["Si", 0.3333, 0.8333, 0.4849], ["Si", 0.1667, 1.0, 0.4849], ["Si", 0.3333, 0.3333, 0.4849], ["Si", 0.5, 0.6667, 0.4849], ["Si", 0.5, 0.1667, 0.4849], ["Si", 0.6667, 0.5, 0.4849], ["Si", 0.8333, 0.8333, 0.4849], ["Si", 0.6667, 1.0, 0.4849], ["Si", 0.8333, 0.3333, 0.4849], ["Si", 0.0, 0.6667, 0.4849], ["Si", 0.0, 0.1667, 0.4849], ["C", 0.1667, 0.6667, 0.4712], ["C", 0.3333, 0.0, 0.4712], ["C", 0.1667, 0.1667, 0.4712], ["C", 0.3333, 0.5, 0.4712], ["C", 0.5, 0.8333, 0.4712], ["C", 0.5, 0.3333, 0.4712], ["C", 0.6667, 0.6667, 0.4712], ["C", 0.8333, 0.0, 0.4712], ["C", 0.6667, 0.1667, 0.4712], ["C", 0.8333, 0.5, 0.4712], ["C", 0.0, 0.8333, 0.4712], ["C", 0.0, 0.3333, 0.4712], ["Si", 0.1667, 0.6667, 0.4303], ["Si", 0.3333, 0.0, 0.4303], ["Si", 0.1667, 0.1667, 0.4303], ["Si", 0.3333, 0.5, 0.4303], ["Si", 0.5, 0.8333, 0.4303], ["Si", 0.5, 0.3333, 0.4303], ["Si", 0.6667, 0.6667, 0.4303], ["Si", 0.8333, 0.0, 0.4303], ["Si", 0.6667, 0.1667, 0.4303], ["Si", 0.8333, 0.5, 0.4303], ["Si", 0.0, 0.8333, 0.4303], ["Si", 0.0, 0.3333, 0.4303], ["C", 1.0, 0.5, 0.4168], ["C", 0.1667, 0.8333, 0.4168], ["C", 0.0, 0.0, 0.4168], ["C", 0.1667, 0.3333, 0.4168], ["C", 0.3333, 0.6667, 0.4168], ["C", 0.3333, 0.1667, 0.4168], ["C", 0.5, 0.5, 0.4168], ["C", 0.6667, 0.8333, 0.4168], ["C", 0.5, 1.0, 0.4168], ["C", 0.6667, 0.3333, 0.4168], ["C", 0.8333, 0.6667, 0.4168], ["C", 0.8333, 0.1667, 0.4168], ["Si", 1.0, 0.5, 0.3758], ["Si", 0.1667, 0.8333, 0.3758], ["Si", 0.0, 0.0, 0.3758], ["Si", 0.1667, 0.3333, 0.3758], ["Si", 0.3333, 0.6667, 0.3758], ["Si", 0.3333, 0.1667, 0.3758], ["Si", 0.5, 0.5, 0.3758], ["Si", 0.6667, 0.8333, 0.3758], ["Si", 0.5, 1.0, 0.3758], ["Si", 0.6667, 0.3333, 0.3758], ["Si", 0.8333, 0.6667, 0.3758], ["Si", 0.8333, 0.1667, 0.3758], ["C", 0.1667, 0.6667, 0.3621], ["C", 0.3333, 0.0, 0.3621], ["C", 0.1667, 0.1667, 0.3621], ["C", 0.3333, 0.5, 0.3621], ["C", 0.5, 0.8333, 0.3621], ["C", 0.5, 0.3333, 0.3621], ["C", 0.6667, 0.6667, 0.3621], ["C", 0.8333, 0.0, 0.3621], ["C", 0.6667, 0.1667, 0.3621], ["C", 0.8333, 0.5, 0.3621], ["C", 0.0, 0.8333, 0.3621], ["C", 0.0, 0.3333, 0.3621], ["H", 0.1667, 0.6667, 0.3389], ["H", 0.3333, 0.0, 0.3389], ["H", 0.1667, 0.1667, 0.3389], ["H", 0.3333, 0.5, 0.3389], ["H", 0.5, 0.8333, 0.3389], ["H", 0.5, 0.3333, 0.3389], ["H", 0.6667, 0.6667, 0.3389], ["H", 0.8333, 0.0, 0.3389], ["H", 0.6667, 0.1667, 0.3389], ["H", 0.8333, 0.5, 0.3389], ["H", 0.0, 0.8333, 0.3389], ["H", 0.0, 0.3333, 0.3389], ["Si", 0.9968, 0.4992, 0.0004], ["Si", 0.1617, 0.834, 0.9987], ["Si", 0.0034, 0.0035, 0.0015], ["Si", 0.1657, 0.3348, 0.0006], ["Si", 0.3294, 0.6693, 0.9979], ["Si", 0.3362, 0.1706, 0.9993], ["Si", 0.4994, 0.5032, 0.0004], ["Si", 0.6667, 0.8342, 0.9991], ["Si", 0.5021, 0.004, 0.9993], ["Si", 0.6696, 0.3367, 0.9987], ["Si", 0.8301, 0.6708, 0.0011], ["Si", 0.8327, 0.163, 0.0013], ["C", 0.1649, 0.6684, 0.0125], ["C", 0.3322, 0.0001, 0.0122], ["C", 0.1701, 0.1702, 0.014], ["C", 0.3317, 0.5041, 0.0129], ["C", 0.4986, 0.8343, 0.0122], ["C", 0.5024, 0.3363, 0.0131], ["C", 0.6646, 0.6692, 0.0142], ["C", 0.8329, 0.9976, 0.0143], ["C", 0.6677, 0.1694, 0.0134], ["C", 0.832, 0.5031, 0.0133], ["C", 0.9993, 0.8347, 0.0143], ["C", 0.998, 0.333, 0.014], ["Si", 0.1668, 0.6673, 0.0541], ["Si", 0.333, 0.9998, 0.0539], ["Si", 0.1677, 0.1674, 0.0547], ["Si", 0.333, 0.5012, 0.0542], ["Si", 0.4995, 0.8332, 0.0539], ["Si", 0.5006, 0.3338, 0.0542], ["Si", 0.6664, 0.6674, 0.0548], ["Si", 0.8329, 0.999, 0.0549], ["Si", 0.6666, 0.1673, 0.0544], ["Si", 0.8327, 0.5002, 0.0544], ["Si", 0.0001, 0.8335, 0.0548], ["Si", 0.9996, 0.3332, 0.0547], ["C", 0.1667, 0.5, 0.0681], ["C", 0.3333, 0.8333, 0.0681], ["C", 0.1667, 1.0, 0.0681], ["C", 0.3333, 0.3333, 0.0681], ["C", 0.5, 0.6667, 0.0681], ["C", 0.5, 0.1667, 0.0681], ["C", 0.6667, 0.5, 0.0681], ["C", 0.8333, 0.8333, 0.0681], ["C", 0.6667, 1.0, 0.0681], ["C", 0.8333, 0.3333, 0.0681], ["C", 0.0, 0.6667, 0.0681], ["C", 0.0, 0.1667, 0.0681], ["Si", 0.1667, 0.5, 0.1092], ["Si", 0.3333, 0.8333, 0.1092], ["Si", 0.1667, 1.0, 0.1092], ["Si", 0.3333, 0.3333, 0.1092], ["Si", 0.5, 0.6667, 0.1092], ["Si", 0.5, 0.1667, 0.1092], ["Si", 0.6667, 0.5, 0.1092], ["Si", 0.8333, 0.8333, 0.1092], ["Si", 0.6667, 1.0, 0.1092], ["Si", 0.8333, 0.3333, 0.1092], ["Si", 0.0, 0.6667, 0.1092], ["Si", 0.0, 0.1667, 0.1092], ["C", 0.1667, 0.6667, 0.1228], ["C", 0.3333, 0.0, 0.1228], ["C", 0.1667, 0.1667, 0.1228], ["C", 0.3333, 0.5, 0.1228], ["C", 0.5, 0.8333, 0.1228], ["C", 0.5, 0.3333, 0.1228], ["C", 0.6667, 0.6667, 0.1228], ["C", 0.8333, 0.0, 0.1228], ["C", 0.6667, 0.1667, 0.1228], ["C", 0.8333, 0.5, 0.1228], ["C", 0.0, 0.8333, 0.1228], ["C", 0.0, 0.3333, 0.1228], ["Si", 0.1667, 0.6667, 0.1638], ["Si", 0.3333, 0.0, 0.1638], ["Si", 0.1667, 0.1667, 0.1638], ["Si", 0.3333, 0.5, 0.1638], ["Si", 0.5, 0.8333, 0.1638], ["Si", 0.5, 0.3333, 0.1638], ["Si", 0.6667, 0.6667, 0.1638], ["Si", 0.8333, 0.0, 0.1638], ["Si", 0.6667, 0.1667, 0.1638], ["Si", 0.8333, 0.5, 0.1638], ["Si", 0.0, 0.8333, 0.1638], ["Si", 0.0, 0.3333, 0.1638], ["C", 1.0, 0.5, 0.1773], ["C", 0.1667, 0.8333, 0.1773], ["C", 0.0, 0.0, 0.1773], ["C", 0.1667, 0.3333, 0.1773], ["C", 0.3333, 0.6667, 0.1773], ["C", 0.3333, 0.1667, 0.1773], ["C", 0.5, 0.5, 0.1773], ["C", 0.6667, 0.8333, 0.1773], ["C", 0.5, 1.0, 0.1773], ["C", 0.6667, 0.3333, 0.1773], ["C", 0.8333, 0.6667, 0.1773], ["C", 0.8333, 0.1667, 0.1773], ["Si", 1.0, 0.5, 0.2183], ["Si", 0.1667, 0.8333, 0.2183], ["Si", 0.0, 0.0, 0.2183], ["Si", 0.1667, 0.3333, 0.2183], ["Si", 0.3333, 0.6667, 0.2183], ["Si", 0.3333, 0.1667, 0.2183], ["Si", 0.5, 0.5, 0.2183], ["Si", 0.6667, 0.8333, 0.2183], ["Si", 0.5, 1.0, 0.2183], ["Si", 0.6667, 0.3333, 0.2183], ["Si", 0.8333, 0.6667, 0.2183], ["Si", 0.8333, 0.1667, 0.2183], ["C", 0.1667, 0.6667, 0.232], ["C", 0.3333, 0.0, 0.232], ["C", 0.1667, 0.1667, 0.232], ["C", 0.3333, 0.5, 0.232], ["C", 0.5, 0.8333, 0.232], ["C", 0.5, 0.3333, 0.232], ["C", 0.6667, 0.6667, 0.232], ["C", 0.8333, 0.0, 0.232], ["C", 0.6667, 0.1667, 0.232], ["C", 0.8333, 0.5, 0.232], ["C", 0.0, 0.8333, 0.232], ["C", 0.0, 0.3333, 0.232], ["H", 0.1667, 0.6667, 0.2552], ["H", 0.3333, 0.0, 0.2552], ["H", 0.1667, 0.1667, 0.2552], ["H", 0.3333, 0.5, 0.2552], ["H", 0.5, 0.8333, 0.2552], ["H", 0.5, 0.3333, 0.2552], ["H", 0.6667, 0.6667, 0.2552], ["H", 0.8333, 0.0, 0.2552], ["H", 0.6667, 0.1667, 0.2552], ["H", 0.8333, 0.5, 0.2552], ["H", 0.0, 0.8333, 0.2552], ["H", 0.0, 0.3333, 0.2552], ["O", 0.8729, 0.2281, 0.9171], ["Zr", 0.5653, 0.6505, 0.9317], ["O", 0.3168, 0.2899, 0.7905], ["O", 0.4438, 0.9267, 0.6776], ["O", 0.4985, 0.4914, 0.6294], ["O", 0.3059, 0.8705, 0.7456], ["O", 0.8921, 0.3341, 0.8477], ["O", 0.6622, 0.8342, 0.9629], ["O", 0.7205, 0.724, 0.899], ["O", 0.5328, 0.4293, 0.9133], ["O", 0.3499, 0.6322, 0.6993], ["O", 0.3392, 0.1499, 0.9025], ["Zr", 0.9764, 0.8188, 0.9389], ["Zr", 0.5039, 0.2401, 0.9335], ["O", 0.7346, 0.3644, 0.8974], ["O", 0.9967, 0.1287, 0.8502], ["O", 0.5665, 0.1079, 0.9109], ["O", 0.3771, 0.5617, 0.9081], ["Ta", 0.6194, 0.9926, 0.6603], ["Zr", 0.6713, 0.1739, 0.8714], ["O", 0.1817, 0.4536, 0.7495], ["Zr", 0.2694, 0.6706, 0.7357], ["O", 0.0472, 0.5837, 0.7288], ["Zr", 0.9023, 0.663, 0.7193], ["O", 0.5197, 0.0179, 0.9638], ["O", 0.5314, 0.3342, 0.6823], ["Zr", 0.8715, 0.9522, 0.8758], ["Zr", 0.9454, 0.368, 0.7472], ["Ta", 0.078, 0.2127, 0.7073], ["O", 0.8151, 0.1625, 0.6319], ["O", 0.4599, 0.1421, 0.7325], ["O", 0.462, 0.0322, 0.8516], ["Zr", 0.6616, 0.5715, 0.77], ["O", 0.8703, 0.6008, 0.8494], ["O", 0.3503, 0.6617, 0.6309], ["O", 0.7884, 0.8144, 0.841], ["O", 0.7244, 0.0181, 0.8782], ["O", 0.9331, 0.9723, 0.9174], ["O", 0.4721, 0.5499, 0.7491], ["Zr", 0.3898, 0.8629, 0.816], ["O", 0.0141, 0.0085, 0.9661], ["O", 0.0356, 0.9783, 0.7984], ["O", 0.1559, 0.2599, 0.904], ["O", 0.9977, 0.9928, 0.6287], ["Ta", 0.0577, 0.3143, 0.8408], ["O", 0.7278, 0.2022, 0.7422], ["O", 0.3412, 0.1562, 0.6292], ["O", 0.0472, 0.9094, 0.8681], ["O", 0.2707, 0.8325, 0.9016], ["O", 0.6172, 0.3845, 0.7919], ["Zr", 0.2356, 0.9967, 0.7275], ["Zr", 0.9875, 0.813, 0.8261], ["O", 0.8302, 0.1385, 0.9662], ["Zr", 0.3269, 0.4969, 0.7828], ["O", 0.2036, 0.9706, 0.6863], ["O", 0.6913, 0.173, 0.6797], ["Zr", 0.6631, 0.0189, 0.9351], ["Zr", 0.6349, 0.2908, 0.7117], ["O", 0.1867, 0.1565, 0.7366], ["O", 0.5207, 0.8394, 0.7373], ["O", 0.8391, 0.7145, 0.6824], ["O", 0.4047, 0.0539, 0.7914], ["Zr", 0.5372, 0.0189, 0.757], ["O", 0.1884, 0.36, 0.6309], ["Zr", 0.8049, 0.4487, 0.8164], ["O", 0.8154, 0.6832, 0.6293], ["Zr", 0.4432, 0.2217, 0.815], ["O", 0.5197, 0.8189, 0.9186], ["Zr", 0.8519, 0.8759, 0.658], ["Zr", 0.3476, 0.5106, 0.6593], ["O", 0.7466, 0.7196, 0.7371], ["Zr", 0.0251, 0.1814, 0.9369], ["Zr", 0.6699, 0.5073, 0.659], ["O", 0.5037, 0.5175, 0.9655], ["O", 0.3536, 0.1793, 0.964], ["O", 0.9803, 0.3215, 0.6971], ["O", 0.0, 0.4919, 0.6302], ["O", 0.9791, 0.048, 0.686], ["O", 0.8243, 0.6891, 0.9655], ["O", 0.5786, 0.9589, 0.7949], ["O", 0.5358, 0.6017, 0.8027], ["O", 0.1545, 0.3266, 0.9656], ["Zr", 0.1049, 0.1559, 0.777], ["O", 0.6941, 0.3589, 0.6307], ["O", 0.3179, 0.6757, 0.9614], ["Zr", 0.3154, 0.9871, 0.6519], ["O", 0.1919, 0.8458, 0.8312], ["O", 0.9745, 0.1867, 0.7474], ["O", 0.555, 0.5977, 0.678], ["O", 0.2425, 0.3363, 0.6873], ["O", 0.1161, 0.5348, 0.91], ["O", 0.1373, 0.8293, 0.9631], ["Zr", 0.3428, 0.342, 0.884], ["Zr", 0.7339, 0.5452, 0.884], ["O", 0.9864, 0.4907, 0.9654], ["O", 0.4362, 0.7539, 0.845], ["O", 0.8459, 0.6503, 0.7959], ["O", 0.0383, 0.8418, 0.7381], ["O", 0.0995, 0.323, 0.8013], ["O", 0.6756, 0.3364, 0.9626], ["O", 0.2443, 0.4296, 0.8543], ["O", 0.7384, 0.4733, 0.7387], ["O", 0.3155, 0.192, 0.85], ["O", 0.6344, 0.3011, 0.8414], ["Ta", 0.3017, 0.6897, 0.92], ["O", 0.3141, 0.6793, 0.7856], ["Zr", 0.8818, 0.3475, 0.66], ["Zr", 0.9177, 0.4407, 0.9256], ["Zr", 0.2703, 0.9842, 0.8728], ["O", 0.5429, 0.5029, 0.8602], ["O", 0.5054, 0.0068, 0.6271], ["O", 0.9187, 0.4184, 0.7864], ["O", 0.9095, 0.6324, 0.9142], ["Zr", 0.5751, 0.714, 0.7148], ["O", 0.1706, 0.8312, 0.6283], ["Zr", 0.571, 0.6838, 0.842], ["O", 0.6785, 0.865, 0.6306], ["O", 0.692, 0.8966, 0.6845], ["O", 0.8198, 0.4648, 0.6844]]}, "structure_after_r2scan": {"lattice_angstrom": [[9.228, 5.328, 0.0], [-9.228, 5.328, 0.0], [0.0, 0.0, 46.128]], "sites_fractional": [["Si", 0.0015, 0.5001, 0.5949], ["Si", 0.1667, 0.8309, 0.5932], ["Si", 0.0025, 0.0004, 0.5937], ["Si", 0.1699, 0.3364, 0.5958], ["Si", 0.3365, 0.6647, 0.5957], ["Si", 0.3353, 0.1666, 0.5941], ["Si", 0.4989, 0.4977, 0.5936], ["Si", 0.6681, 0.8376, 0.5941], ["Si", 0.5015, 0.0017, 0.5914], ["Si", 0.6717, 0.3372, 0.5948], ["Si", 0.8319, 0.6697, 0.5941], ["Si", 0.8325, 0.1656, 0.5949], ["C", 0.1691, 0.6648, 0.5814], ["C", 0.3334, 0.9994, 0.5797], ["C", 0.1687, 0.1687, 0.5814], ["C", 0.3345, 0.4999, 0.5804], ["C", 0.5006, 0.8333, 0.5807], ["C", 0.503, 0.3332, 0.5808], ["C", 0.6649, 0.6684, 0.5808], ["C", 0.8352, 0.0018, 0.5807], ["C", 0.6693, 0.1696, 0.5805], ["C", 0.8363, 0.5039, 0.581], ["C", 0.0006, 0.833, 0.5803], ["C", 0.0001, 0.3321, 0.5817], ["Si", 0.1671, 0.6658, 0.54], ["Si", 0.333, 0.9999, 0.5391], ["Si", 0.167, 0.1674, 0.54], ["Si", 0.3333, 0.4999, 0.5397], ["Si", 0.4997, 0.8324, 0.5396], ["Si", 0.5006, 0.3331, 0.5397], ["Si", 0.666, 0.6671, 0.5397], ["Si", 0.8337, 0.0006, 0.5396], ["Si", 0.6676, 0.1678, 0.5395], ["Si", 0.834, 0.5009, 0.5399], ["Si", 0.9999, 0.8328, 0.5395], ["Si", 0.9999, 0.3327, 0.5402], ["C", 0.1667, 0.5, 0.526], ["C", 0.3333, 0.8333, 0.526], ["C", 0.1667, 1.0, 0.526], ["C", 0.3333, 0.3333, 0.526], ["C", 0.5, 0.6667, 0.526], ["C", 0.5, 0.1667, 0.526], ["C", 0.6667, 0.5, 0.526], ["C", 0.8333, 0.8333, 0.526], ["C", 0.6667, 1.0, 0.526], ["C", 0.8333, 0.3333, 0.526], ["C", 0.0, 0.6667, 0.526], ["C", 0.0, 0.1667, 0.526], ["Si", 0.1667, 0.5, 0.4849], ["Si", 0.3333, 0.8333, 0.4849], ["Si", 0.1667, 1.0, 0.4849], ["Si", 0.3333, 0.3333, 0.4849], ["Si", 0.5, 0.6667, 0.4849], ["Si", 0.5, 0.1667, 0.4849], ["Si", 0.6667, 0.5, 0.4849], ["Si", 0.8333, 0.8333, 0.4849], ["Si", 0.6667, 1.0, 0.4849], ["Si", 0.8333, 0.3333, 0.4849], ["Si", 0.0, 0.6667, 0.4849], ["Si", 0.0, 0.1667, 0.4849], ["C", 0.1667, 0.6667, 0.4712], ["C", 0.3333, 0.0, 0.4712], ["C", 0.1667, 0.1667, 0.4712], ["C", 0.3333, 0.5, 0.4712], ["C", 0.5, 0.8333, 0.4712], ["C", 0.5, 0.3333, 0.4712], ["C", 0.6667, 0.6667, 0.4712], ["C", 0.8333, 0.0, 0.4712], ["C", 0.6667, 0.1667, 0.4712], ["C", 0.8333, 0.5, 0.4712], ["C", 0.0, 0.8333, 0.4712], ["C", 0.0, 0.3333, 0.4712], ["Si", 0.1667, 0.6667, 0.4303], ["Si", 0.3333, 0.0, 0.4303], ["Si", 0.1667, 0.1667, 0.4303], ["Si", 0.3333, 0.5, 0.4303], ["Si", 0.5, 0.8333, 0.4303], ["Si", 0.5, 0.3333, 0.4303], ["Si", 0.6667, 0.6667, 0.4303], ["Si", 0.8333, 0.0, 0.4303], ["Si", 0.6667, 0.1667, 0.4303], ["Si", 0.8333, 0.5, 0.4303], ["Si", 0.0, 0.8333, 0.4303], ["Si", 0.0, 0.3333, 0.4303], ["C", 1.0, 0.5, 0.4168], ["C", 0.1667, 0.8333, 0.4168], ["C", 0.0, 0.0, 0.4168], ["C", 0.1667, 0.3333, 0.4168], ["C", 0.3333, 0.6667, 0.4168], ["C", 0.3333, 0.1667, 0.4168], ["C", 0.5, 0.5, 0.4168], ["C", 0.6667, 0.8333, 0.4168], ["C", 0.5, 1.0, 0.4168], ["C", 0.6667, 0.3333, 0.4168], ["C", 0.8333, 0.6667, 0.4168], ["C", 0.8333, 0.1667, 0.4168], ["Si", 1.0, 0.5, 0.3758], ["Si", 0.1667, 0.8333, 0.3758], ["Si", 0.0, 0.0, 0.3758], ["Si", 0.1667, 0.3333, 0.3758], ["Si", 0.3333, 0.6667, 0.3758], ["Si", 0.3333, 0.1667, 0.3758], ["Si", 0.5, 0.5, 0.3758], ["Si", 0.6667, 0.8333, 0.3758], ["Si", 0.5, 1.0, 0.3758], ["Si", 0.6667, 0.3333, 0.3758], ["Si", 0.8333, 0.6667, 0.3758], ["Si", 0.8333, 0.1667, 0.3758], ["C", 0.1667, 0.6667, 0.3621], ["C", 0.3333, 0.0, 0.3621], ["C", 0.1667, 0.1667, 0.3621], ["C", 0.3333, 0.5, 0.3621], ["C", 0.5, 0.8333, 0.3621], ["C", 0.5, 0.3333, 0.3621], ["C", 0.6667, 0.6667, 0.3621], ["C", 0.8333, 0.0, 0.3621], ["C", 0.6667, 0.1667, 0.3621], ["C", 0.8333, 0.5, 0.3621], ["C", 0.0, 0.8333, 0.3621], ["C", 0.0, 0.3333, 0.3621], ["H", 0.1667, 0.6667, 0.3389], ["H", 0.3333, 0.0, 0.3389], ["H", 0.1667, 0.1667, 0.3389], ["H", 0.3333, 0.5, 0.3389], ["H", 0.5, 0.8333, 0.3389], ["H", 0.5, 0.3333, 0.3389], ["H", 0.6667, 0.6667, 0.3389], ["H", 0.8333, 0.0, 0.3389], ["H", 0.6667, 0.1667, 0.3389], ["H", 0.8333, 0.5, 0.3389], ["H", 0.0, 0.8333, 0.3389], ["H", 0.0, 0.3333, 0.3389], ["Si", 0.9952, 0.4965, 0.0006], ["Si", 0.1606, 0.8308, 0.999], ["Si", 0.0026, 1.0, 0.0013], ["Si", 0.1632, 0.3308, 0.0], ["Si", 0.3269, 0.6652, 0.9984], ["Si", 0.3353, 0.1677, 0.9993], ["Si", 0.498, 0.5003, 0.0003], ["Si", 0.6643, 0.8302, 0.9992], ["Si", 0.5008, 0.0012, 0.9994], ["Si", 0.6685, 0.3341, 0.9985], ["Si", 0.8292, 0.6682, 0.0014], ["Si", 0.831, 0.1599, 0.0013], ["C", 0.1633, 0.6656, 0.0128], ["C", 0.3313, 0.9977, 0.0122], ["C", 0.169, 0.1675, 0.0137], ["C", 0.3298, 0.5001, 0.0126], ["C", 0.4969, 0.8315, 0.0121], ["C", 0.5014, 0.3341, 0.0129], ["C", 0.6631, 0.6661, 0.0142], ["C", 0.8321, 0.9948, 0.0141], ["C", 0.6665, 0.167, 0.0134], ["C", 0.8308, 0.5007, 0.0133], ["C", 0.9986, 0.8323, 0.0144], ["C", 0.9968, 0.3304, 0.0139], ["Si", 0.1663, 0.6667, 0.0542], ["Si", 0.3327, 0.9993, 0.0539], ["Si", 0.1675, 0.167, 0.0546], ["Si", 0.3324, 0.5002, 0.0541], ["Si", 0.4992, 0.8327, 0.0539], ["Si", 0.5006, 0.3334, 0.0541], ["Si", 0.666, 0.6669, 0.0548], ["Si", 0.8328, 0.9983, 0.0548], ["Si", 0.6665, 0.167, 0.0544], ["Si", 0.8323, 0.4997, 0.0544], ["Si", 0.9999, 0.8331, 0.0549], ["Si", 0.9994, 0.3326, 0.0546], ["C", 0.1667, 0.5, 0.0681], ["C", 0.3333, 0.8333, 0.0681], ["C", 0.1667, 1.0, 0.0681], ["C", 0.3333, 0.3333, 0.0681], ["C", 0.5, 0.6667, 0.0681], ["C", 0.5, 0.1667, 0.0681], ["C", 0.6667, 0.5, 0.0681], ["C", 0.8333, 0.8333, 0.0681], ["C", 0.6667, 1.0, 0.0681], ["C", 0.8333, 0.3333, 0.0681], ["C", 0.0, 0.6667, 0.0681], ["C", 0.0, 0.1667, 0.0681], ["Si", 0.1667, 0.5, 0.1092], ["Si", 0.3333, 0.8333, 0.1092], ["Si", 0.1667, 1.0, 0.1092], ["Si", 0.3333, 0.3333, 0.1092], ["Si", 0.5, 0.6667, 0.1092], ["Si", 0.5, 0.1667, 0.1092], ["Si", 0.6667, 0.5, 0.1092], ["Si", 0.8333, 0.8333, 0.1092], ["Si", 0.6667, 1.0, 0.1092], ["Si", 0.8333, 0.3333, 0.1092], ["Si", 0.0, 0.6667, 0.1092], ["Si", 0.0, 0.1667, 0.1092], ["C", 0.1667, 0.6667, 0.1228], ["C", 0.3333, 0.0, 0.1228], ["C", 0.1667, 0.1667, 0.1228], ["C", 0.3333, 0.5, 0.1228], ["C", 0.5, 0.8333, 0.1228], ["C", 0.5, 0.3333, 0.1228], ["C", 0.6667, 0.6667, 0.1228], ["C", 0.8333, 0.0, 0.1228], ["C", 0.6667, 0.1667, 0.1228], ["C", 0.8333, 0.5, 0.1228], ["C", 0.0, 0.8333, 0.1228], ["C", 0.0, 0.3333, 0.1228], ["Si", 0.1667, 0.6667, 0.1638], ["Si", 0.3333, 0.0, 0.1638], ["Si", 0.1667, 0.1667, 0.1638], ["Si", 0.3333, 0.5, 0.1638], ["Si", 0.5, 0.8333, 0.1638], ["Si", 0.5, 0.3333, 0.1638], ["Si", 0.6667, 0.6667, 0.1638], ["Si", 0.8333, 0.0, 0.1638], ["Si", 0.6667, 0.1667, 0.1638], ["Si", 0.8333, 0.5, 0.1638], ["Si", 0.0, 0.8333, 0.1638], ["Si", 0.0, 0.3333, 0.1638], ["C", 1.0, 0.5, 0.1773], ["C", 0.1667, 0.8333, 0.1773], ["C", 0.0, 0.0, 0.1773], ["C", 0.1667, 0.3333, 0.1773], ["C", 0.3333, 0.6667, 0.1773], ["C", 0.3333, 0.1667, 0.1773], ["C", 0.5, 0.5, 0.1773], ["C", 0.6667, 0.8333, 0.1773], ["C", 0.5, 1.0, 0.1773], ["C", 0.6667, 0.3333, 0.1773], ["C", 0.8333, 0.6667, 0.1773], ["C", 0.8333, 0.1667, 0.1773], ["Si", 1.0, 0.5, 0.2183], ["Si", 0.1667, 0.8333, 0.2183], ["Si", 0.0, 0.0, 0.2183], ["Si", 0.1667, 0.3333, 0.2183], ["Si", 0.3333, 0.6667, 0.2183], ["Si", 0.3333, 0.1667, 0.2183], ["Si", 0.5, 0.5, 0.2183], ["Si", 0.6667, 0.8333, 0.2183], ["Si", 0.5, 1.0, 0.2183], ["Si", 0.6667, 0.3333, 0.2183], ["Si", 0.8333, 0.6667, 0.2183], ["Si", 0.8333, 0.1667, 0.2183], ["C", 0.1667, 0.6667, 0.232], ["C", 0.3333, 0.0, 0.232], ["C", 0.1667, 0.1667, 0.232], ["C", 0.3333, 0.5, 0.232], ["C", 0.5, 0.8333, 0.232], ["C", 0.5, 0.3333, 0.232], ["C", 0.6667, 0.6667, 0.232], ["C", 0.8333, 0.0, 0.232], ["C", 0.6667, 0.1667, 0.232], ["C", 0.8333, 0.5, 0.232], ["C", 0.0, 0.8333, 0.232], ["C", 0.0, 0.3333, 0.232], ["H", 0.1667, 0.6667, 0.2552], ["H", 0.3333, 0.0, 0.2552], ["H", 0.1667, 0.1667, 0.2552], ["H", 0.3333, 0.5, 0.2552], ["H", 0.5, 0.8333, 0.2552], ["H", 0.5, 0.3333, 0.2552], ["H", 0.6667, 0.6667, 0.2552], ["H", 0.8333, 0.0, 0.2552], ["H", 0.6667, 0.1667, 0.2552], ["H", 0.8333, 0.5, 0.2552], ["H", 0.0, 0.8333, 0.2552], ["H", 0.0, 0.3333, 0.2552], ["O", 0.8622, 0.2126, 0.9168], ["Zr", 0.5556, 0.6368, 0.9305], ["O", 0.3118, 0.2768, 0.7908], ["O", 0.443, 0.9197, 0.6777], ["O", 0.4961, 0.4868, 0.6294], ["O", 0.3024, 0.856, 0.7459], ["O", 0.8825, 0.3169, 0.8478], ["O", 0.6563, 0.8263, 0.9629], ["O", 0.6889, 0.701, 0.8924], ["O", 0.5227, 0.413, 0.9134], ["O", 0.3449, 0.6208, 0.6995], ["O", 0.3349, 0.1322, 0.9027], ["Zr", 0.9743, 0.8092, 0.9388], ["Zr", 0.4997, 0.2221, 0.9335], ["O", 0.7197, 0.343, 0.8982], ["O", 0.9849, 0.1083, 0.8485], ["O", 0.559, 0.0862, 0.9108], ["O", 0.3625, 0.5419, 0.9089], ["Ta", 0.6174, 0.9845, 0.6601], ["Zr", 0.6631, 0.1538, 0.8715], ["O", 0.1785, 0.439, 0.7502], ["Zr", 0.2623, 0.6543, 0.736], ["O", 0.0405, 0.5665, 0.7294], ["Zr", 0.8933, 0.6458, 0.7193], ["O", 0.5181, 0.0148, 0.9637], ["O", 0.5277, 0.3192, 0.682], ["Zr", 0.8646, 0.9352, 0.8756], ["Zr", 0.9408, 0.3518, 0.7476], ["Ta", 0.0764, 0.2013, 0.7072], ["O", 0.8144, 0.159, 0.6316], ["O", 0.4557, 0.1265, 0.7325], ["O", 0.454, 0.0102, 0.8525], ["Zr", 0.6548, 0.5593, 0.771], ["O", 0.8588, 0.5824, 0.8497], ["O", 0.3497, 0.6572, 0.6311], ["O", 0.785, 0.804, 0.8394], ["O", 0.7159, 0.9988, 0.8766], ["O", 0.8968, 0.9438, 0.9191], ["O", 0.4675, 0.5404, 0.7504], ["Zr", 0.3822, 0.8457, 0.8165], ["O", 0.0152, 0.0021, 0.9656], ["O", 0.0352, 0.9624, 0.798], ["O", 0.1373, 0.2229, 0.903], ["O", 0.9939, 0.9875, 0.6289], ["Ta", 0.0473, 0.2957, 0.8409], ["O", 0.7232, 0.1879, 0.7423], ["O", 0.3396, 0.1546, 0.6292], ["O", 0.0378, 0.8918, 0.8696], ["O", 0.2568, 0.8135, 0.9023], ["O", 0.6115, 0.371, 0.7923], ["Zr", 0.2305, 0.9822, 0.728], ["Zr", 0.9779, 0.7968, 0.8258], ["O", 0.8258, 0.1326, 0.9662], ["Zr", 0.3245, 0.4863, 0.7842], ["O", 0.2035, 0.9626, 0.6869], ["O", 0.691, 0.1651, 0.6795], ["Zr", 0.6579, 0.0022, 0.9356], ["Zr", 0.6295, 0.2771, 0.7118], ["O", 0.1822, 0.1431, 0.737], ["O", 0.5183, 0.8265, 0.7376], ["O", 0.8302, 0.7026, 0.683], ["O", 0.3986, 0.0408, 0.7923], ["Zr", 0.5319, 0.0033, 0.757], ["O", 0.183, 0.3551, 0.6309], ["Zr", 0.7975, 0.4307, 0.8166], ["O", 0.8131, 0.6764, 0.6296], ["Zr", 0.436, 0.209, 0.8153], ["O", 0.507, 0.8012, 0.9191], ["Zr", 0.8487, 0.8656, 0.6576], ["Zr", 0.3423, 0.502, 0.6588], ["O", 0.7406, 0.7055, 0.7379], ["Zr", 0.015, 0.1663, 0.9374], ["Zr", 0.6642, 0.4962, 0.6589], ["O", 0.5024, 0.5136, 0.9652], ["O", 0.3528, 0.1744, 0.964], ["O", 0.9779, 0.3095, 0.6972], ["O", 0.9967, 0.4877, 0.6306], ["O", 0.9749, 0.0352, 0.6865], ["O", 0.8242, 0.6862, 0.9657], ["O", 0.5696, 0.943, 0.7953], ["O", 0.5316, 0.589, 0.8045], ["O", 0.1469, 0.3168, 0.9648], ["Zr", 0.0999, 0.142, 0.7772], ["O", 0.6909, 0.3535, 0.6306], ["O", 0.3097, 0.6645, 0.962], ["Zr", 0.3173, 0.9883, 0.6521], ["O", 0.1828, 0.8285, 0.8321], ["O", 0.9703, 0.1729, 0.7475], ["O", 0.5465, 0.5811, 0.6788], ["O", 0.2396, 0.3241, 0.6871], ["O", 0.1, 0.5182, 0.9114], ["O", 0.1349, 0.8226, 0.9633], ["Zr", 0.3311, 0.319, 0.8842], ["Zr", 0.7177, 0.52, 0.8832], ["O", 0.9822, 0.4851, 0.9656], ["O", 0.4265, 0.7316, 0.845], ["O", 0.8434, 0.6343, 0.796], ["O", 0.0331, 0.8243, 0.7374], ["O", 0.0947, 0.3091, 0.8016], ["O", 0.6748, 0.3321, 0.9622], ["O", 0.2309, 0.4065, 0.8558], ["O", 0.7284, 0.4586, 0.7389], ["O", 0.3046, 0.1698, 0.8503], ["O", 0.6262, 0.2823, 0.8418], ["Ta", 0.2882, 0.6712, 0.9208], ["O", 0.3045, 0.6645, 0.7861], ["Zr", 0.8818, 0.3404, 0.6598], ["Zr", 0.9007, 0.4237, 0.927], ["Zr", 0.2621, 0.9646, 0.8728], ["O", 0.526, 0.4716, 0.8586], ["O", 0.5039, 0.0038, 0.6273], ["O", 0.911, 0.4001, 0.7868], ["O", 0.8853, 0.6149, 0.9147], ["Zr", 0.573, 0.703, 0.7147], ["O", 0.1732, 0.8323, 0.6287], ["Zr", 0.5677, 0.6684, 0.8453], ["O", 0.6772, 0.8599, 0.6305], ["O", 0.6858, 0.8832, 0.6844], ["O", 0.8154, 0.4543, 0.6848]]}, "definitions": "The barrier for holes is the channel's valence edge less the insulator's, and that for electrons is the insulator's conduction edge less the channel's. By our own rule, the glass's valence edge passes over one filled level for every 20 anions, which in oxides usually puts it 0.2 to 0.7 eV under the highest, and with nitrogen can put it further. Its conduction edge passes over up to as many empty levels that are spread over fewer than ten atoms.", "run_times": ["r²SCAN and HSE06 on the channel's crystal (8 atoms): 8 s on 16 vCPUs (Intel Xeon).", "melt, quench and vibrations of the glass with PET-MAD, 6 runs (107 atoms): 2,308 to 2,404 s each on 4 vCPUs (AMD EPYC).", "r²SCAN relaxation of the glass in the DFT code, 6 runs (107 atoms): 113 to 614 s each on 16 vCPUs (AMD EPYC, Intel Xeon).", "levels of the glass in the DFT code, once with HSE06 and twice with dielectric-dependent PBE0, 6 runs (107 atoms): 336 to 632 s each on 16 vCPUs (AMD EPYC, Intel Xeon).", "melt and quench of the insulator on the channel with PET-MAD, 10 runs (287 atoms): 850 to 3,251 s each on 16 vCPUs (AMD EPYC, Intel Xeon).", "r²SCAN relaxation of the stack in the DFT code, 10 runs (383 atoms): 205 to 631 s each on 16 vCPUs (AMD EPYC, Intel Xeon)."]}